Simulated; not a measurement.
{"formula": "PuFeAl", "space_group": "C2/m", "property": "magnetic ground state among collinear orders", "method": {"name": "r²SCAN", "program": "dft", "known_error": "On compounds of Ce, Yb and the actinides in our tests, it told rightly whether a magnet has a net moment or is an antiferromagnet in 29 of 41, and gave moments to 30 of 43 that have no magnetic order."}, "notes": ["The moments are spins alone, and a site's is that within a sphere whose radius is about 0.4 of its atom's shortest bond.", "The values with spin–orbit coupling rest on a further run, with no atom moved and the spins started along c. All the others leave it out. A small change in an actinide's spin doesn't show that the coupling matters little.", "The polarisation is averaged over about 0.1 eV.", "Moments that are too large can reverse the polarisation's sign, as they do in iron.", "r²SCAN puts the magnetic metals Cr, Fe and Co too low in energy beside many of their compounds, so one that has been made can seem unstable, most of all where that element is among its competing phases.", "A partly filled 5f shell has several states in r²SCAN, and a calculation can end in one that is up to 0.1 eV per atom above the lowest, with another gap and another ranking of the magnetic orders. In our tests, r²SCAN's volumes for metals with moments on plutonium ran from 6% too small to 10% too large.", "The moments on plutonium are the spins alone, without the orbital moment, which opposes the spin and is usually as large or larger. The real moments on plutonium, and their order, may be quite different, and in many such metals they vanish. With five 5f electrons plutonium's real moment is about 1 μB at most, and with six it is zero, so a larger spin here doesn't mean a larger real moment.", "In our tests r²SCAN made most magnetic metals' net moments too large, a few by over half. A weak moment can be several times too large, and even a large one may not be real.", "DFT can miss strong correlation in the 5f bands of plutonium, so the real states at the Fermi level may be quite different."], "caution": "Some of these results are doubtful; see the notes after them.", "values": {"magnetic_order": "ferrimagnetic", "kind_of_order_is_decided_in_this_method": true, "net_moment_μB_per_formula_unit": 3.46, "magnetisation_T": 0.73, "site_moments_μB": {"Pu": 4.39, "Fe": -2.09, "Al": -0.03}, "spin_polarisation_at_fermi_level_percent": 57, "with_spin_orbit": {"sizes_of_spin_moments_μB": {"Pu": 4.17, "Fe": 2.07}, "net_spin_moment_μB_per_formula_unit": 3.25}, "without_it_on_the_same_k_points": {"sizes_of_spin_moments_μB": {"Pu": 4.38, "Fe": 2.1}, "net_spin_moment_μB_per_formula_unit": 3.42}, "list_of_orders": [{"order": "the ground state's order (spins opposed in all of the Fe–Pu pairs at 2.39 Å, all at 2.50 Å, none of the Fe–Fe pairs at 2.65 Å and all of the Fe–Pu pairs at 3.46 Å)", "energy_meV_per_magnetic_atom": 0}, {"order": "spins opposed in all of the Fe–Pu pairs at 2.39 Å, all at 2.50 Å, none of the Fe–Fe pairs at 2.65 Å and none of the Fe–Pu pairs at 3.46 Å", "energy_meV_per_magnetic_atom": 43}, {"order": "spins opposed in all of the Fe–Pu pairs at 2.39 Å, all at 2.50 Å, half of the Fe–Fe pairs at 2.65 Å and none of the Fe–Pu pairs at 3.46 Å", "energy_meV_per_magnetic_atom": 63}]}, "structure": {"cell": {"a": 11.047, "b": 4.407, "c": 4.695, "beta": 104.5}, "sites": [["Pu", "4i", 0.1292, 0, 0.3247], ["Fe", "4i", 0.1946, 0, 0.8755], ["Al", "4i", 0.4199, 0, 0.2045]], "relaxed_in": "r²SCAN", "starting_structure": "a calculated one from the Open Quantum Materials Database"}, "ground_state": {"method": "r²SCAN", "program": "dft", "energy_above_hull_meV_per_atom": 52}, "notes_on_the_results": {"notes": ["By their coarse meshes of k-points, the list's energies can be several meV off.", "Spins are opposed in all of the Fe–Pu pairs at 2.39 Å and in all at 2.50 Å.", "This is the lowest state found from 29 collinear starts. The list's distances and energies, per Pu or Fe atom, are from rougher runs with fewer k-points, on the structure relaxed from parallel spins. Some spins of a parallel start turned over by themselves, so there is no relaxed parallel state to compare with. The list leaves out further states, from +78 up."]}}